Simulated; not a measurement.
{"formula": "Ga6Sn", "space_group": "P4/nbm", "property": "orbital make-up of the electronic states", "method": {"name": "r²SCAN, with Löwdin's projections of the states", "program": "our DFT code", "known_error": "In our tests on 61 crystals, our DFT code and VASP agreed within 0.05 eV on a centre and 1 point on a share nine times in ten, but another choice of orbitals often changes a share by 10 to 60% of itself, and typically moves a centre by 0.1 eV, or by 0.3 for an early metal's d and 0.7 for a metal's p."}, "notes": ["Our DFT code projects the states on free atoms' orbitals, made orthogonal by Löwdin's method, and our own script averages over energy, so counts and shares are approximate.", "A shell's centre is the mean energy of the middle 80% of its filled states, over all its element's atoms, and its marks are the means around their 10% and 90% points. Its count includes its share of the bonds, so a formally empty shell has one too.", "Energies are from the Fermi level, and states are counted down to −17 eV. A shell may have gaps between its marks, so its centre is a mean and needn't be a level. Weight in a distant band can pull a mark far out, and the centre too.", "Densities of states are of both spins, and are converged to about 5%, except beside narrow peaks and in dips. Those at the Fermi level are averaged over about 0.1 eV, so beside a steep edge they take in its tail.", "The rest of the states lies in shells that aren't named, such as most elements' outer s, or in no orbital, as between the atoms.", "These states are calculated without spin–orbit coupling, which would split Sn 5p.", "The remaining notes are on the crystal's structure and ground state.", "r²SCAN puts grey tin, the reference for Sn, about 0.1 eV per atom too far below white tin, the metal (against the real difference in Mehl et al., arXiv:2010.07168). So a metal's formation energy can be about 0.1 eV too high for each Sn atom, as our fit to measured intermetallics also finds, with a wide scatter. That changes its energy above the hull only where elemental Sn is a competing phase."], "values": {"filled_shells": {"Ga 4s": {"electrons_per_atom": 1.1, "centre_eV": -5.79, "lower_mark_eV": -10.1, "upper_mark_eV": -1.5}, "Ga 4p": {"electrons_per_atom": 1.9, "centre_eV": -4.07, "lower_mark_eV": -9.2, "upper_mark_eV": -0.6}, "Sn 5s": {"electrons_per_atom": 1.6, "centre_eV": -6.06, "lower_mark_eV": -9.9, "upper_mark_eV": -1.4}, "Sn 5p": {"electrons_per_atom": 1.9, "centre_eV": -3.47, "lower_mark_eV": -8.6, "upper_mark_eV": -0.7}}, "states_at_the_fermi_level_per_eV_per_atom": 0.34, "mean_states_per_eV_per_atom_in_ranges_from_the_fermi_level": {"−1.5 to 0 eV": 0.39, "−0.3 to 0 eV": 0.38, "0 to 0.3 eV": 0.35, "0 to 1.5 eV": 0.38}, "shares_at_the_fermi_level_percent": {"Ga 4p": 66, "Ga 4s": 17, "Sn 5p": 12, "Sn 5s": 3, "the rest": 2}, "states_at_the_fermi_level_per_eV_per_atom_of_its_element": {"Ga 4s": 0.065, "Ga 4p": 0.26, "Sn 5s": 0.068, "Sn 5p": 0.29}}, "structure": {"origin_choice": 2, "cell": {"a": 6, "c": 7.649}, "sites": [["Ga", "4g", 0.25, 0.25, 0.1663], ["Ga", "8m", 0.0843, 0.9157, 0.3581], ["Sn", "2c", 0.75, 0.25, 0]], "relaxed_in": "r²SCAN", "starting_structure": "a calculated one from the Alexandria database"}, "ground_state": {"method": "r²SCAN", "program": "our DFT code", "energy_above_hull_meV_per_atom": 115, "magnetic_order": "none"}, "notes_on_the_results": {"notes": ["Within 1.5 eV of the Fermi level the density of states, per eV and atom and averaged over about 0.1 eV, is highest (0.49) at +1.10 eV. Within 1.5 eV of the Fermi level it is lowest (0.32) at +0.85 eV."]}, "run_times": {"this_property": ["Our DFT code, r²SCAN single point with density of states (14 atoms, 180 k-points, 1,089-point k-mesh for the density of states): 20 s on 16 vCPUs (AMD EPYC)."]}}